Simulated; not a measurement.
{"formula": "ScTiCu4", "space_group": "P4/mmm", "property": "altermagnetism and spin splitting", "method": {"name": "r²SCAN", "program": "dft", "known_error": "Its classing of a given order agreed with a second analysis for all 137 antiferromagnets in our tests, so it is as sure as the calculated order and structure."}, "notes": ["The remaining notes are on the crystal's structure and ground state.", "r²SCAN can give a metal moments that are too large, or that the real one lacks, and can choose the wrong order."], "caution": "The crystal's structure or ground state is in some doubt; see the notes after the results.", "values": {"is_altermagnet": false, "largest_spin_moment_within_a_sphere_μB": 0.37}, "structure": {"cell": {"a": 3.196, "c": 8.204}, "sites": [["Sc", "1a", 0, 0, 0], ["Ti", "1d", 0.5, 0.5, 0.5], ["Cu", "2g", 0, 0, 0.3347], ["Cu", "2h", 0.5, 0.5, 0.184]], "relaxed_in": "r²SCAN", "starting_structure": "a calculated one from the Alexandria database"}, "ground_state": {"method": "r²SCAN", "program": "dft", "energy_above_hull_meV_per_atom": 15, "magnetic_order": "antiferromagnetic", "kind_of_order_is_decided_in_this_method": false}, "notes_on_the_results": {"notes": ["In the calculated order, spins are parallel out to 7.15 Å, and opposed in all of the Ti–Ti pairs at 8.20 Å and in all at 8.80 Å. The real crystal's pattern can be another.", "It isn't an altermagnet, since a translation takes one spin's atoms to the other's, which makes the two spins' bands the same at every k-point. None of the orders that were searched is one.", "The remaining notes are on the crystal's structure and ground state.", "The magnetic order is undecided, since the lowest states are too close to rank with confidence."]}}